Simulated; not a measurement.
{"formula": "CeRu2Si2", "space_group": "I4/mmm", "property": "relaxed structure and ground state", "method": {"name": "rev-vdW-DF2", "program": "VASP 6.6.1", "in_general": "The crystal is relaxed with density functional theory in VASP, a plane-wave PAW code, using rev-vdW-DF2, a nonlocal van der Waals functional, with spin. DFT starts from a learned potential's guess (PET-MAD or PET-OMat) where that lies near the starting structure, and from the starting structure too where the guess goes far. A few collinear magnetic orders are tried wherever a moment survives, and the relaxation keeps the starting symmetry unless such an order lowers it. All this is at 0 K, for perfectly ordered crystals, without zero-point energy, spin–orbit coupling or a Hubbard U. VASP gives the energies, forces and stresses, and our own optimiser moves the atoms and the cell, with the stress corrected for the finite cutoff."}, "notes": ["Ce's 4f electrons are in the valence. Functionals often place such levels poorly, and we haven't tested rev-vdW-DF2 on them."], "values": {"volume_Å3_per_atom": 16.91, "density_g_per_cm3": 7.83, "formation_energy_eV_per_atom": -0.832, "band_gap_eV": 0.0, "magnetic_order": "none"}, "structure": {"cell": {"a": 4.187, "c": 9.647}, "sites": [["Ce", "2a", 0, 0, 0], ["Ru", "4d", 0, 0.5, 0.25], ["Si", "4e", 0, 0, 0.3684]], "relaxed_in": "rev-vdW-DF2", "starting_structure": "a measured one from the Crystallography Open Database", "before_relaxation": {"space_group": "I4/mmm", "cell": {"a": 4.185, "c": 9.794}, "sites": [["Ce", "2a", 0, 0, 0], ["Ru", "4d", 0, 0.5, 0.25], ["Si", "4e", 0, 0, 0.3684]]}}, "measured": ["Measured at an unlisted temperature: a = 4.185 Å and c = 9.794 Å (Lejay et al., Journal of Crystal Growth 130, 238, 1993; COD 1527725). The relaxed volume is 1.4% smaller. In the measured cell, the relaxed fractional coordinates put every atom within 0.01 Å of its measured place."], "notes_on_the_results": {"notes": ["Relaxed CeRu₂Si₂: space group I4/mmm, 5 atoms in the primitive cell, 16.91 Å³ per atom, 7.83 g/cm³", "Neighbours: Ce has 8 Ru at 3.19 Å and 8 Si at 3.22 Å [2 more Si at 3.55 Å]. Ru has 4 Si at 2.38 Å, 4 Ru at 2.96 Å and 4 Ce at 3.19 Å. Si has 4 Ru at 2.38 Å, 1 Si at 2.54 Å and 4 Ce at 3.22 Å [1 more Ce at 3.55 Å].", "Formation energy: −0.832 eV per atom, from fcc Ce (space group Fm-3m), hcp Ru (space group P6_3/mmc) and Si (space group Fd-3m).", "Magnetism: no moments. No lower state came from starting with parallel or opposed spins.", "Band gap (rev-vdW-DF2): none, so it is a metal. The density of states at the Fermi level, averaged over about 0.1 eV, is 1.18 per eV per atom."]}, "run_times": {"this_calculation": ["VASP, rev-vdW-DF2 single point, 9 runs: from 67 s (5 atoms, 288 k-points, light settings) to 6.3 min (10 atoms, 144 k-points, spin-polarised, light settings) on 16 vCPUs, summing to 27 min.", "The learned potential PET-OMat, finite-difference Hessian to precondition DFT's relaxation (5 atoms): 10 s on 4 vCPUs (AMD EPYC).", "VASP, rev-vdW-DF2 relaxation (5 atoms, 245 k-points, 4 steps): 2.8 min on 16 vCPUs (Intel Xeon).", "VASP, rev-vdW-DF2 single point with band energies (5 atoms, 512 k-points, bands at 153 k-points): 2.1 min on 16 vCPUs (AMD EPYC).", "Together these used 8.5 vCPU-hours."]}}